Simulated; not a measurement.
{"reaction": "Al(hmds)3 → Al(hmds)2 + hmds", "what": "Loss of hmds from tris(bis(trimethylsilyl)amido)aluminium as a radical, in the gas", "ligands": {"hmds": "bis(trimethylsilyl)amido"}, "about": "Each species is calculated as one uncharged molecule in vacuum, in its lowest form found, whatever its form in a real solid, liquid or vapour. Molecules are chosen to fill series, and some have never been made.", "series": ["Loss of hmds from M(hmds)3 as a radical, in the gas", "Loss of X from AlX3 as a radical, in the gas", "Loss of hmds from Al(hmds)Z2 as a radical, in the gas"], "method": {"program": "The DFT code, in Gaussian basis sets, with all electrons and scalar relativity (X2C).", "structures": "Shapes, conformers and spins were searched with the learned potential OrbMol-v2. The lowest few of each spin were then relaxed in PBE0-D3(BJ), which also gave the harmonic vibrations. That used x2c-TZVPPall on C and H, and the energies' basis on other atoms.", "energies": "Single points on those structures, each with a search for lower electronic states, in x2c-TZVPPall (quadruple zeta from K on) with added diffuse functions, and with no counterpoise correction. Open shells are unrestricted, and so is a singlet where that lowers it. Each species has the spin that is lowest in ωB97M-V, which is the main method. ωB97M(2) is a double hybrid.", "thermal_terms": "An ideal gas at 1 bar, of rigid rotors with PBE0-D3(BJ)'s unscaled harmonic vibrations. The entropy of modes under about 100 cm⁻¹ is damped by Grimme's formula. Only one conformer counts, so entropies and free energies of floppy molecules are rough. All the methods share these terms, and the spin–orbit shift.", "charges_and_bond_orders": "Intrinsic charges and spin populations come from the DFT code's own form of intrinsic atomic orbitals, and bond orders are Wiberg–Mayer indices in similar orbitals.", "spin_orbit_coupling": "Only degenerate radicals' first-order lowering is counted, from their PBE0 orbitals, or for a free atom from the DFT code's built-in PBE atom."}, "check_against_measurements": "This reaction counts as unchecked, as the check had too few cases like it. On 36 measured main-group bond enthalpies (nearly all to H, halogens or alkyls, and none of them to Ga or In), ωB97M-V is off by a mean of 10 kJ/mol (3.1%), and passes the marks that were set beforehand.", "check_of_the_search": "Of 139 random reactions that were searched again, with 2.5 times the effort and other random starts, 0 of 263 species and 2 of 32 saddles came out over 4 kJ/mol lower. The largest fall in a barrier was 41 kJ/mol (13%). The reaction enthalpies moved by a mean of 0.1 kJ/mol (0.04%). That leaves out 1 whose repeat hadn't ended.", "products_less_reactants": {"enthalpy_at_298_K_kJ_per_mol": {"ωB97M-V": 492.5, "PBE0-D3(BJ)": 458.6, "r²SCAN-D4": 437.1, "ωB97M(2)": 473.6}, "agreement": "The 4 values agree on its sign. They span 55 kJ/mol, or 11% of ωB97M-V's.", "its_parts_kJ_per_mol": {"ωB97M-V electronic energy": 506.4, "spin–orbit shift": 0.0, "PBE0-D3(BJ) zero-point energy": -18.7, "heating to 298 K": 4.8}, "PBE0-D3(BJ)_entropy_at_298_K_J_per_mol_K": 286, "ωB97M-V_Gibbs_energy_at_1_bar_kJ_per_mol": {"298 K": 407, "500 K": 349, "700 K": 292}, "D3(BJ)_dispersion's_part_of_PBE0's_value_kJ_per_mol": 85.4}, "the_broken_bond_in_PBE0-D3(BJ)": {"ligand": "hmds", "distances_Å": {"Al–N": 1.808}, "bond_order": 0.8, "relaxed_force_constant_N_per_m": 309, "ligand's_intrinsic_charge_e": -0.4, "ligand's_Bader_charge_e": -0.82, "electronic_energy_to_part_the_unrelaxed_fragments_kJ_per_mol": 503, "their_relaxation_afterwards_kJ_per_mol": {"the rest": -14, "the ligand": -18}}, "ceilings_on_the_rate": {"method": "A rough ceiling, as no path was searched: the equilibrium constant, times the rate at which the two products would rejoin if every collision of hard spheres 5 Å across did so, and at most kT/h. A barrier to rejoining, a change of spin or the need to line up makes the real rate lower, perhaps by powers of ten. It's the forward rate alone, in the high-pressure limit, so a small molecule at a reactor's pressure can be far slower, and a surface far faster. The rates aren't checked against measurements, and an error of 10 kJ/mol changes one 8-fold at 300 °C. The methods share their entropies, whose error can be tenfold too, and isn't in the spread.", "200 °C": {"log10_of_the_rate_per_s": {"ωB97M-V": -29.8, "PBE0-D3(BJ)": -26.1, "r²SCAN-D4": -23.7, "ωB97M(2)": -27.7}, "spread_across_methods_in_powers_of_ten": 6.1, "in_ωB97M-V": {"set_by": "the products' parting", "ΔH_kJ_per_mol": 491, "log10_of_the_prefactor_of_exp(−ΔH/RT)_per_s": 24.4}}, "300 °C": {"log10_of_the_rate_per_s": {"ωB97M-V": -20.4, "PBE0-D3(BJ)": -17.3, "r²SCAN-D4": -15.3, "ωB97M(2)": -18.7}, "spread_across_methods_in_powers_of_ten": 5.1, "in_ωB97M-V": {"set_by": "the products' parting", "ΔH_kJ_per_mol": 490, "log10_of_the_prefactor_of_exp(−ΔH/RT)_per_s": 24.3}}, "400 °C": {"log10_of_the_rate_per_s": {"ωB97M-V": -13.8, "PBE0-D3(BJ)": -11.1, "r²SCAN-D4": -9.5, "ωB97M(2)": -12.3}, "spread_across_methods_in_powers_of_ten": 4.3, "in_ωB97M-V": {"set_by": "the products' parting", "ΔH_kJ_per_mol": 489, "log10_of_the_prefactor_of_exp(−ΔH/RT)_per_s": 24.2}}}, "species": [{"species": "Al(hmds)3", "name": "tris(bis(trimethylsilyl)amido)aluminium", "formula": "C18H54AlN3Si6", "spin": "singlet", "starts_relaxed": {"by the learned potential": 48, "by DFT, until clearly higher": 1}, "in_PBE0-D3(BJ)": {"bonds_to_the_centre": [{"ligand": "hmds", "count": 3, "distances_Å": {"Al–N": 1.808}, "bond_order": 0.8, "relaxed_force_constant_N_per_m": 309, "ligand's_intrinsic_charge_e": -0.4}], "angles_degrees": {"N–Al–N": [120]}, "centre's_charge_e": {"intrinsic": 1.19, "Bader": 2.45}, "dipole_moment_D": 0.0, "highest_filled_level_eV": -6.86, "orbital_gap_eV": 6.51, "zero_point_energy_kJ_per_mol": 1814.7, "entropy_at_298_K_J_per_mol_K": 1085, "strongest_harmonic_infrared_bands_[cm⁻¹,km/mol]": [[876, 517], [927, 629], [936, 2347], [1267, 306], [1285, 266]], "atoms_Å": "Al 0.000 0.000 0.000; C 0.551 3.265 -2.749; Si 0.902 2.788 -0.967; C 2.355 3.840 -0.417; C -0.554 3.293 0.101; N 1.226 1.084 -0.768; Si 2.752 0.446 -1.322; C 3.174 1.053 -3.048; C 2.667 -1.424 -1.423; C 4.195 0.937 -0.225; H 1.477 3.354 -3.319; H -0.084 2.544 -3.262; H 0.049 4.236 -2.783; H 2.063 4.892 -0.463; H 2.662 3.623 0.608; H 3.225 3.717 -1.064; H -1.468 2.756 -0.151; H -0.742 4.361 -0.035; H -0.340 3.134 1.161; H 4.080 0.544 -3.386; H 2.382 0.840 -3.769; H 3.375 2.125 -3.073; H 3.629 -1.807 -1.773; H 1.910 -1.747 -2.142; H 2.450 -1.889 -0.461; H 5.044 0.272 -0.406; H 4.523 1.954 -0.442; H 3.955 0.886 0.836; C -4.271 1.477 0.224; Si -3.011 0.153 0.655; C -2.312 0.610 2.333; C -3.970 -1.455 0.805; N -1.728 0.075 -0.525; Si -2.141 0.069 -2.221; C -3.525 -1.142 -2.595; C -2.727 1.743 -2.840; C -0.665 -0.479 -3.239; H -4.990 1.555 1.044; H -3.813 2.458 0.087; H -4.834 1.236 -0.679; H -1.580 -0.111 2.695; H -3.128 0.655 3.059; H -1.844 1.597 2.311; H -3.326 -2.333 0.784; H -4.525 -1.471 1.747; H -4.694 -1.556 -0.005; H -3.672 -1.182 -3.678; H -3.299 -2.152 -2.251; H -4.475 -0.838 -2.151; H -3.770 1.916 -2.573; H -2.143 2.570 -2.437; H -2.655 1.784 -3.930; H -0.942 -0.478 -4.296; H -0.366 -1.499 -2.984; H 0.198 0.175 -3.117; C 0.850 -1.226 4.271; Si 1.508 -0.629 2.618; C 1.528 1.244 2.698; C 3.273 -1.258 2.497; N 0.503 -1.159 1.293; Si -0.009 -2.826 1.238; C 1.418 -4.002 1.561; C -1.325 -3.233 2.514; C -0.662 -3.240 -0.470; H 1.451 -0.782 5.069; H -0.189 -0.935 4.435; H 0.919 -2.310 4.378; H 1.920 1.701 1.790; H 0.527 1.642 2.882; H 2.160 1.558 3.533; H 3.668 -1.215 1.483; H 3.927 -0.657 3.135; H 3.345 -2.292 2.836; H 1.068 -5.027 1.412; H 2.258 -3.834 0.884; H 1.789 -3.932 2.585; H -1.841 -4.156 2.237; H -0.881 -3.389 3.498; H -2.075 -2.449 2.611; H -0.976 -4.287 -0.488; H -1.517 -2.628 -0.754; H 0.115 -3.123 -1.230"}}, {"species": "Al(hmds)2", "name": "bis(bis(trimethylsilyl)amido)aluminium", "formula": "C12H36AlN2Si4", "spin": "doublet", "⟨S²⟩_in_ωB97M-V": 0.751, "starts_relaxed": {"by the learned potential": 48, "by DFT, until clearly higher": 1}, "in_PBE0-D3(BJ)": {"bonds_to_the_centre": [{"ligand": "hmds", "count": 2, "distances_Å": {"Al–N": 1.809}, "bond_order": 0.86, "relaxed_force_constant_N_per_m": 298, "ligand's_intrinsic_charge_e": -0.39}], "angles_degrees": {"N–Al–N": [124]}, "centre's_charge_e": {"intrinsic": 0.79, "Bader": 1.67}, "centre's_intrinsic_spin_population": 0.8, "dipole_moment_D": 0.28, "highest_filled_level_eV": -5.01, "orbital_gap_eV": 3.26, "zero_point_energy_kJ_per_mol": 1203.7, "entropy_at_298_K_J_per_mol_K": 842, "strongest_harmonic_infrared_bands_[cm⁻¹,km/mol]": [[874, 324], [912, 936], [942, 388], [956, 525], [1271, 360]], "atoms_Å": "Al 0.000 0.000 0.000; C -1.237 2.952 -2.868; Si 0.216 1.833 -2.480; C 1.384 2.730 -1.319; C 1.155 1.528 -4.074; N -0.301 0.339 -1.751; Si -0.948 -0.986 -2.680; C 0.402 -1.971 -3.524; C -2.169 -0.376 -3.963; C -1.875 -2.148 -1.532; H -0.886 3.912 -3.255; H -1.843 3.151 -1.982; H -1.888 2.507 -3.622; H 2.291 2.144 -1.147; H 1.689 3.678 -1.768; H 0.930 2.946 -0.351; H 1.492 2.481 -4.491; H 0.546 1.035 -4.835; H 2.038 0.909 -3.898; H -0.018 -2.827 -4.059; H 0.958 -1.366 -4.242; H 1.112 -2.352 -2.786; H -2.988 0.175 -3.495; H -2.601 -1.228 -4.494; H -1.707 0.275 -4.708; H -1.228 -2.585 -0.765; H -2.706 -1.645 -1.032; H -2.292 -2.977 -2.111; C 0.403 0.097 4.033; Si 0.823 1.244 2.613; C 2.496 0.728 1.932; C 0.999 2.995 3.257; N -0.364 1.160 1.339; Si -1.897 1.981 1.430; C -3.108 1.192 0.236; C -1.730 3.802 1.017; C -2.648 1.839 3.143; H 1.182 0.125 4.799; H 0.318 -0.932 3.677; H -0.543 0.366 4.505; H 2.499 -0.302 1.563; H 2.821 1.383 1.121; H 3.246 0.789 2.726; H 1.785 3.029 4.015; H 0.082 3.368 3.718; H 1.277 3.681 2.455; H -4.062 1.724 0.278; H -3.304 0.151 0.507; H -2.756 1.214 -0.797; H -2.713 4.280 1.002; H -1.119 4.321 1.757; H -1.269 3.955 0.040; H -2.803 0.793 3.418; H -2.030 2.302 3.914; H -3.621 2.338 3.159"}}, {"species": "hmds", "name": "bis(trimethylsilyl)aminyl radical", "formula": "C6H18NSi2", "smiles": "C[Si](C)(C)[N][Si](C)(C)C", "spin": "doublet", "⟨S²⟩_in_ωB97M-V": 0.754}], "run_times": ["search over shapes, conformers and spins, with the learned potential OrbMol-v2, 3 runs (27 to 82 atoms): 36 to 991 s each on 4 vCPUs (AMD EPYC, Intel Xeon).", "PBE0-D3(BJ) relaxations and vibrations, in the DFT code (82 atoms): 81 s on one H200.", "single points in four functionals, with PBE0's charges and bond orders, in the DFT code (82 atoms): 52 s on one H200.", "PBE0-D3(BJ) relaxations and vibrations, in the DFT code (55 atoms): 1,156 s on 32 vCPUs (AMD EPYC).", "single points in four functionals, with PBE0's charges and bond orders, in the DFT code (55 atoms): 278 s on 32 vCPUs (AMD EPYC).", "PBE0-D3(BJ) relaxations and vibrations, in the DFT code (27 atoms): 251 s on 8 vCPUs (AMD EPYC).", "single points in four functionals, with PBE0's charges and bond orders, in the DFT code (27 atoms): 218 s on 8 vCPUs (AMD EPYC).", "PBE0-D3(BJ) single points of the two unrelaxed fragments, in the DFT code (55 atoms): 18 s on 32 vCPUs (AMD EPYC)."]}